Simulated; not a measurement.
{"series": "Scattering at B2-RuSi(110), with adsorbed oxygen", "what_changes": "its amount", "about": "These values are gathered from the members' own records, and the series may have further members that aren't given here. A pair of members is compared in the methods that have both. The methods disagree on it if two put it in opposite orders, each by more than any stated margin, and it's otherwise too close to tell if one is within that margin. Signs are counted likewise. A percentage is null where the mean size is within the margin. Agreement between methods doesn't show that they're right.", "quantities": [{"quantity": "drift_lost", "methods_and_checks": ["Plane-wave PAW DFT in the DFT code gave the probabilities with which the face reflects each Bloch state at the Fermi level of a half-infinite crystal into each other one. Boltzmann's equation then gave what that costs a current along the face, with the crystal's own band velocities and one mean free path for all states. Nothing is fitted. Structures were relaxed in r²SCAN (with rVV10 under a sheet), in cells about 1 nm wide, but for steps and ordered layers. A learned potential first relaxed any defects and roughness, and annealed or melted any cover that was laid at random, which may have ordered. All methods share those structures. Faces and their endings were chosen by their geometry, and not by their energies. drift_lost is 0 for a face that keeps every electron's velocity along it, and 1 for a diffuse one, and it passes 1 where electrons are turned back. One minus it is the specularity that gives a thick film the same resistivity under Fuchs' boundary condition on this crystal's own Fermi surface. That isn't the one that the free-electron formula would fit, nor the share that keeps its wavevector. The added resistivity times the thickness is for one such face on a film that is much thicker than the mean free path, and doesn't depend on that path. Both are means over the current's directions in the face, unless one is named. A point defect's cross-section is the rise in drift_lost over the flat bare face's, times the area for each defect. The atoms are frozen. Left out are roughness on scales beyond the cell, any conduction by surface states or by a covering layer itself, collisions while an electron lingers at the face, and a thin film's own quantised bands. This method missed its lab check. The main method differed from 14 measured rises in resistivity of thin single-crystal films, of 6 elemental metals, by a factor of 1.8 on average (all too low), with a guessed roughness or cover and the other face diffuse. In the one magnet it was over fourfold too low. It differed from 12 measured effects of covering or roughening a face by a factor of 2.0 on average, and on differences between one metal's covers did hardly better than predicting none. Nearly all of those measurements are from one laboratory. No compound has a firm check. Earlier calculations of scattering at faces missed too. For adsorbates in eight small cells, a cutoff of 570 eV, a thicker slab and a denser self-consistent mesh each moved drift_lost by at most 1.5%, four times the summed k-points by at most 3% (but one bare face's by 7%), and a deeper and finer relaxation by at most 6%. Cells 1.5 times as wide moved it by at most 3% for four rough faces and by +13% for an oxidised one, and raised four lone adsorbates' cross-sections by 0 to 23%. A smearing of 0.2 eV can itself change a face's reflections. Quantum wave packets, in tight-binding models fitted to DFT, were run on wide unrelaxed films 4 to 10 nm thick, with a lifetime of 15 fs. Their rise over the bulk's resistivity was the following multiple of this model's for the same finite film: 1.07 to 1.4 for rough Cu(111) and Cu(100), 1.4 to 1.6 for rough Rh(111), 1.6 to 2.4 for rough Mo(100), 0.8 to 0.9 for flat Cu(111), 1.2 to 1.3 for flat Rh(111), and 1.6 to 1.9 for flat Mo(100). On flat Cu(100) they gave a rise of 2 to 4%, where this model gives under 0.5%."], "members": [{"member": "flat and bare", "r²SCAN": 0.277, "PBEsol": 0.257, "LAK": 0.292}, {"member": "one adsorbed O in the cell", "note": "It has one in each 96 Å². Its own record has a doubt.", "r²SCAN": 0.372, "PBEsol": 0.358, "LAK": 0.371}, {"member": "about 8 O atoms on each nm², laid at random and annealed", "note": "Its own record has a doubt.", "r²SCAN": 0.555, "PBEsol": 0.548, "LAK": 0.574}, {"member": "about 16 O atoms on each nm², laid at random and annealed", "note": "Its two samples' drift_lost differs by 0.12. Its own record has a doubt.", "r²SCAN": 0.641, "PBEsol": 0.651, "LAK": 0.647}], "agreement": {"margin": 0.02, "all methods": {"on_each_member's_sign": {"agree": 4, "disagree": 0}, "on_each_pair's_order": {"agree": 6, "disagree": 0}}, "PBEsol against r²SCAN": {"on_each_member's_sign": {"agree": 4, "disagree": 0}, "on_each_pair's_order": {"agree": 6, "disagree": 0}, "mean_difference": -0.00775, "mean_absolute_difference_as_percent_of_the_mean_size": 2.8, "mean_absolute_difference_in_changes_between_members_as_percent_of_their_mean_size": 7.6}, "LAK against r²SCAN": {"on_each_member's_sign": {"agree": 4, "disagree": 0}, "on_each_pair's_order": {"agree": 6, "disagree": 0}, "mean_difference": 0.00975, "mean_absolute_difference_as_percent_of_the_mean_size": 2.2, "mean_absolute_difference_in_changes_between_members_as_percent_of_their_mean_size": 5.4}}}]}